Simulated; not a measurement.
{"formula": "TaS2BrCl", "space_group": "P-1", "property": "refractive index and optical absorption", "method": {"name": "r²SCAN+rVV10 by independent particles, moved to HSE06's gap, without excitons, local fields, phonons or spin–orbit coupling", "program": "dft", "known_error": "In our tests on 54 crystals with direct gaps over 1.2 eV, it missed the refractive index measured below the gap by 3% on average, while Abbe numbers were about a quarter too high, and absorption near the edge was often only half the measured."}, "notes": ["Local fields would lower the index and the absorption most for light polarised perpendicular to its layers. In our tests on four layered semiconductors, that index less the one within the layers was 0.2 to 0.6 too high, so a large birefringence may be half the real one, and a small one many times too small or of the wrong sign.", "The onsets share the error of HSE06's gap. We have no test on such crystals, and in our tests on other compounds of early transition metals HSE06 was usually wider than the measured gap, mostly an edge of absorption, by 0.4 to 1.0 eV.", "Coordinates of k are in the reciprocal axes of the conventional cell.", "The remaining notes are on the crystal's structure and ground state.", "The gap in r²SCAN+rVV10 is typically 20 to 30% too narrow, by our tests."], "structure": {"cell": {"a": 6.38, "b": 6.407, "c": 7.236, "alpha": 64.44, "beta": 86.74, "gamma": 61.31}, "sites": [["Ta", "2i", 0.2468, 0.122, -0.0005], ["S", "2i", 0.43, 0.1599, 0.6818], ["S", "2i", 0.4707, 0.7937, 0.865], ["Br", "2i", 0.0346, 0.6621, 0.7576], ["Cl", "2i", 0.1337, 0.7681, 0.2207]], "relaxed_in": "r²SCAN+rVV10", "starting_structure": "a calculated one, made by putting other elements into a structure from the Materials Project or the Crystallography Open Database and relaxing it with the learned potential PET-OMat"}, "values": {"refractive_index_at_long_wavelengths": 2.39, "electronic_permittivity": 5.69, "refractive_index_at_589_nm": 2.51, "refractive_index_at_589_nm_by_polarisation": {"nearly perpendicular to the ab plane": 2.38, "at 16° from b": 2.52, "at 43° from a": 2.63}, "birefringence_at_long_wavelengths": 0.188, "birefringence_at_589_nm": 0.252, "abbe_number": null, "onset_of_direct_absorption_at_1_per_μm_eV": 2.73, "onset_above_band_gap_eV": 0.34, "onset_of_direct_absorption_at_10_per_μm_eV": 4.05, "direct_absorption_at_589_nm_per_μm": 0, "efficiency_of_an_ideal_solar_cell_0.5_μm_thick_by_direct_absorption_percent": 8.8}, "ground_state": {"method": "r²SCAN+rVV10", "program": "dft", "energy_above_hull_meV_per_atom": 25, "magnetic_order": "none"}, "notes_on_the_results": {"notes": ["Every transition is moved up by 0.72 eV, which makes the least direct gap 2.40 eV, as in HSE06. That is also its band gap, to within 0.02 eV.", "The transition across r²SCAN+rVV10's least direct gap, at the zone-boundary point k = (0.5, 0, −0.5), is forbidden or nearly so: its Kane energy 2|p|²/m is under 0.01 eV. The first transition at that point whose mean Kane energy is 1 eV or more lies 2.76 eV higher.", "Direct absorption that is under 1 per μm, but can still matter in a thick piece, begins at the least direct gap of 2.40 eV.", "Some polarisation reaches 1 per μm at 2.46 eV, and at 3.27 eV all of them do, a spread of 0.81 eV. The first polarisation lies at 9° from b and the last at 9° from c, 75° apart. In between, the strongest absorption falls back to 1.5 per μm, at 2.88 eV.", "Up to 9 eV, the mean ε₂, smoothed by 0.1 eV, has peaks of 6.8 at 4.3 eV, 8.0 at 6.1 eV and 7.7 at 7.2 eV.", "The mean index rises by 0.1181 from 656 to 486 nm, for an Abbe number of 12.8, which doesn't count, since the crystal absorbs at or near those wavelengths.", "Sunlight (AM1.5G) offers 7.7 mA/cm² above the band gap of 2.39 eV, of which a film 500 nm thick on a mirror, with no reflection at its front, absorbs 4.6. With only the radiative loss of a perfect absorber with that gap, a film's efficiency would be 8.8%."]}, "run_times": {"this_property": ["HSE06 single point with band energies (10 atoms, 48 k-points, bands at 6 k-points): 16 s on 16 vCPUs (Intel Xeon).", "r²SCAN+rVV10 single point with independent-particle optics (10 atoms, 80 k-points, 93 bands, k·p interpolation between the k-points): 83 s on 4 vCPUs (Intel Xeon).", "r²SCAN+rVV10 single point with independent-particle optics (10 atoms, 80 k-points, 1 k-point for the optics, 28 empty bands): 48 s on 4 vCPUs (Intel Xeon).", "Together these used 13 vCPU-minutes."]}}